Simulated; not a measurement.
{"formula": "CaHfPd2", "space_group": "P4/mmm", "property": "Bader charges", "method": {"name": "r²SCAN, with Bader's analysis of the density", "program": "our DFT code", "known_error": "In our tests on over 100 crystals, our DFT code's and VASP's mean charges of an element differed by 0.01 e in the median, and by about 0.3 e at most, in perchlorates, where our DFT code's match a calculation with all the electrons."}, "notes": ["A Bader charge is not an oxidation state: in a salt it's usually smaller, and in an alloy it also counts how the atoms share the space.", "Our own script averages the atoms' charges, and gives any maximum of the density on a bond between two like atoms of a non-metal or metalloid to those atoms.", "Electrons between the atoms, as in an electride, count as an atom's unless the density has a maximum there.", "The values leave out spin–orbit coupling."], "values": {"mean_charges_e": {"Ca": 1.33, "Hf": 1.71, "Pd": -1.52}, "mean_basin_volumes_Å3": {"Ca": 14.4, "Hf": 13.8, "Pd": 26.4}}, "structure": {"cell": {"a": 3.358, "c": 7.178}, "sites": [["Ca", "1a", 0, 0, 0], ["Hf", "1b", 0, 0, 0.5], ["Pd", "2h", 0.5, 0.5, 0.2966]], "relaxed_in": "r²SCAN", "starting_structure": "a calculated one from the Open Quantum Materials Database"}, "ground_state": {"method": "r²SCAN", "program": "our DFT code", "energy_above_hull_meV_per_atom": 0, "magnetic_order": "none"}, "run_times": {"this_property": ["Our DFT code, r²SCAN single point with Bader charges (4 atoms, 2,700 k-points): 23 s on 4 vCPUs (AMD EPYC)."]}}